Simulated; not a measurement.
{"formula": "BiInSnBr6", "space_group": "P-31c", "property": "orbital make-up of the electronic states", "method": {"name": "r²SCAN+rVV10, with Löwdin's projections of the states", "program": "our DFT code", "known_error": "In our tests on 61 crystals, our DFT code and VASP agreed within 0.05 eV on a centre and 1 point on a share nine times in ten, but another choice of orbitals often changes a share by 10 to 60% of itself, and typically moves a centre by 0.1 eV, or by 0.3 for an early metal's d and 0.7 for a metal's p."}, "notes": ["Our DFT code projects the states on free atoms' orbitals, made orthogonal by Löwdin's method, and our own script averages over energy, so counts and shares are approximate.", "A shell's centre is the mean energy of the middle 80% of its filled states, over all its element's atoms, and its marks are the means around their 10% and 90% points. Its count includes its share of the bonds, so a formally empty shell has one too.", "Energies are from the valence-band top, and states are counted down to −17 eV. A shell may have gaps between its marks, so its centre is a mean and needn't be a level. Weight in a distant band can pull a mark far out, and the centre too.", "The shares of the highest filled and the lowest empty state are means over any states that are degenerate with them. Those within 0.3 eV can differ, since a flatter band nearby can outweigh that state.", "The rest of the states lies in shells that aren't named, such as most elements' outer s, or in no orbital, as between the atoms.", "These states are calculated without spin–orbit coupling, which would split Bi 6p, Br 4p, In 5p and Sn 5p.", "The remaining notes are on the crystal's structure and ground state.", "Without spin–orbit coupling, the gap in r²SCAN+rVV10 of a compound of Pb, Bi or Po can be far wider than the real one, as it is in PbTe and Bi₂Te₃.", "With spin–orbit coupling a gap in r²SCAN+rVV10 is usually too narrow, so it needn't be nearer the real one than the gap without."], "values": {"filled_shells": {"Bi 6s": {"electrons_per_atom": 2.0, "centre_eV": -10.86, "lower_mark_eV": -13.9, "upper_mark_eV": -4.5}, "Bi 6p": {"electrons_per_atom": 2.0, "centre_eV": null, "lower_mark_eV": null, "upper_mark_eV": -3.6}, "In 5s": {"electrons_per_atom": 1.9, "centre_eV": -2.86, "lower_mark_eV": -5.3, "upper_mark_eV": -0.7}, "In 5p": {"electrons_per_atom": 0.8, "centre_eV": null, "lower_mark_eV": null, "upper_mark_eV": -2.4}, "Sn 5s": {"electrons_per_atom": 2.0, "centre_eV": -5.66, "lower_mark_eV": -7.7, "upper_mark_eV": -1.0}, "Sn 5p": {"electrons_per_atom": 1.4, "centre_eV": null, "lower_mark_eV": null, "upper_mark_eV": -3.0}, "Br 4p": {"electrons_per_atom": 5.4, "centre_eV": -3.05, "lower_mark_eV": -4.8, "upper_mark_eV": -1.8}}, "shares_within_0.3_eV_of_the_valence_band_top_percent": {"Br 4p": 52, "In 5s": 31, "Sn 5s": 11, "Bi 6s": 1, "Bi 6p": 1, "Sn 5p": 1, "the rest": 2}, "shares_within_0.3_eV_of_the_conduction_band_bottom_percent": {"Bi 6p": 41, "In 5p": 18, "Sn 5p": 17, "Br 4p": 13, "the rest": 10}, "shares_of_the_highest_filled_state_percent": {"Br 4p": 54, "In 5s": 32, "Sn 5s": 11, "Bi 6s": 2, "the rest": 1}, "shares_of_the_lowest_empty_state_percent": {"Bi 6p": 37, "Sn 5p": 24, "In 5p": 19, "Br 4p": 8, "the rest": 12}}, "structure": {"cell": {"a": 7.457, "c": 13.749}, "sites": [["Bi", "2c", "1/3", "2/3", 0.25], ["In", "2b", 0, 0, 0], ["Sn", "2d", "2/3", "1/3", 0.25], ["Br", "12i", 0.011, 0.367, 0.1269]], "relaxed_in": "r²SCAN+rVV10", "starting_structure": "a calculated one from the Alexandria database"}, "ground_state": {"method": "r²SCAN+rVV10", "program": "our DFT code", "energy_above_hull_meV_per_atom": 78, "magnetic_order": "none"}, "notes_on_the_results": {"notes": ["Part of Bi 6p lies far down, among the s bands, which pull its lower mark down to −13.6 eV, and can pull its centre too, which comes out at −5.32 eV, so neither is given as a value.", "Part of In 5p lies far down, among the s bands, which pull its lower mark down to −15.5 eV, and can pull its centre too, which comes out at −5.58 eV, so neither is given as a value.", "Part of Sn 5p lies far down, among the s bands, which pull its lower mark down to −15.0 eV, and can pull its centre too, which comes out at −4.97 eV, so neither is given as a value."]}, "run_times": {"this_property": ["Our DFT code, r²SCAN+rVV10 single point with density of states (18 atoms, 48 k-points, 324-point k-mesh for the density of states): 32 s on 16 vCPUs (Intel Xeon)."]}}